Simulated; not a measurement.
{"material": "amorphous La₀.₈Y₀.₂O₁.₂₉N₀.₁₄ on GaN", "family": "amorphous insulators on GaN and silicon carbide", "design": {"channel": "GaN", "host": "La", "guest": "Y", "share": 0.2, "nitrogen": 0.1}, "what": "one periodic stack of partly crystallised La₀.₈Y₀.₂O₁.₂₉N₀.₁₄ and GaN(0001), with two interfaces", "formula": "Ga120La32Y8H18N126O60", "method": "Quenched from the melt with the learned potential PET-MAD, and partly relaxed in r²SCAN with the channel's inner planes held. The barriers use this stack's line-up, HSE06 edges for the channel, and dielectric-dependent PBE0 edges for the vibrating glass. The channel is two mirrored halves, whose backs are capped with hydrogen and face each other across a gap.", "check_against_measurements": {"summary": "Barriers for holes were compared with 18 photoemission values from three groups, mostly of simple oxides on GaN. A change of insulator within one group's values was 0.63 eV off, against 1.03 eV for predicting no change, but among the metal oxides alone it was hardly better than predicting no change. Barriers for electrons failed the same check (1.6 eV off, no better than no change), and oxynitrides, the interface's own dipole and the other properties are unchecked.", "properties": {"barrier for holes": {"bar": "missed, with an error in a change of 0.63 eV, where 0.5 was allowed and predicting no change gives 1.03", "least_change_taken_as_resolved": "0.65 eV"}}, "failed": {"barrier for electrons": "an error in a change of 1.63 eV, against a bar of 0.50 and 1.60 for predicting no change"}}, "known_limit": "Against 12 measured cases on GaN and SiC, ten of this method's conduction edges were within about 0.8 eV, as often high as low. MgO's was about 3 eV too low, and that of an oxide of Al and Ti 1.5 eV too high. So a change in the barrier for electrons between insulators was no better than predicting none.", "caveats": ["By our own rule, a cell is partly crystallised if its cations' strongest Bragg peak is over half a perfect crystal's. Glassy ones have 0.15 to 0.4 of it, and some lie between.", "The hybrid's gaps of these glasses can miss those of real films by about 2 eV either way. Silica's is 9.9 eV against a measured 8.9 (Afanas'ev and Stesmans, 2000), and MgO's barriers on GaN are 2.3 eV for holes and 0.1 for electrons, against a measured 1.2 and 2.8 (Supardan and colleagues, 2019)."], "against_photoemission": "This very pair wasn't compared. In the check's La₂O₃ on GaN, the barrier for holes is 0.97 eV below one group's measured value. Nitrogen moves the valence edge, and this design may miss by another amount.", "quench_ps": 13.8, "partly_crystallised": true, "strongest_bragg_peak_of_the_cations": 0.519, "barriers_ev": {"electrons": 1.013, "holes": -0.335}, "r2scan_gap_at_one_k_point_ev": 1.496, "largest_force_left_ev_angstrom": 0.351, "structure_from_learned_potential": {"lattice_angstrom": [[9.567, 5.524, 0.0], [-9.567, 5.524, 0.0], [0.0, 0.0, 49.557]], "sites_fractional": [["Ga", 0.9946, 0.4982, 0.5662], ["Ga", 0.1838, 0.8373, 0.5667], ["Ga", 0.0017, 0.0012, 0.5686], ["Ga", 0.1737, 0.3469, 0.5685], ["Ga", 0.3398, 0.6699, 0.56], ["Ga", 0.3368, 0.1825, 0.5697], ["Ga", 0.5213, 0.5023, 0.5602], ["Ga", 0.6717, 0.823, 0.5701], ["Ga", 0.4784, 0.9878, 0.5667], ["Ga", 0.6605, 0.3428, 0.563], ["Ga", 0.8201, 0.6459, 0.5637], ["Ga", 0.8311, 0.1665, 0.5688], ["N", 0.1686, 0.6634, 0.5532], ["N", 0.3292, 0.0119, 0.5522], ["N", 0.1656, 0.1732, 0.5554], ["N", 0.3465, 0.5045, 0.5537], ["N", 0.5088, 0.8372, 0.5545], ["N", 0.4925, 0.3272, 0.5492], ["N", 0.6749, 0.6742, 0.5494], ["N", 0.8309, 0.9975, 0.5556], ["N", 0.6565, 0.1638, 0.5571], ["N", 0.8358, 0.4934, 0.5497], ["N", 0.0011, 0.8249, 0.5573], ["N", 0.0011, 0.3346, 0.5542], ["Ga", 0.1648, 0.666, 0.5131], ["Ga", 0.3332, 0.003, 0.5136], ["Ga", 0.1674, 0.1676, 0.5153], ["Ga", 0.3336, 0.4981, 0.513], ["Ga", 0.5041, 0.8358, 0.5136], ["Ga", 0.4981, 0.3307, 0.5115], ["Ga", 0.6681, 0.669, 0.5116], ["Ga", 0.8331, 0.9995, 0.5153], ["Ga", 0.6659, 0.1663, 0.5149], ["Ga", 0.834, 0.4995, 0.5118], ["Ga", 0.0004, 0.833, 0.5149], ["Ga", 1.0, 0.333, 0.5146], ["N", 0.0, 0.5, 0.5008], ["N", 0.1667, 0.8333, 0.5008], ["N", 0.0, 0.0, 0.5008], ["N", 0.1667, 0.3333, 0.5008], ["N", 0.3333, 0.6667, 0.5008], ["N", 0.3333, 0.1667, 0.5008], ["N", 0.5, 0.5, 0.5008], ["N", 0.6667, 0.8333, 0.5008], ["N", 0.5, 0.0, 0.5008], ["N", 0.6667, 0.3333, 0.5008], ["N", 0.8333, 0.6667, 0.5008], ["N", 0.8333, 0.1667, 0.5008], ["Ga", 0.0, 0.5, 0.4614], ["Ga", 0.1667, 0.8333, 0.4614], ["Ga", 0.0, 0.0, 0.4614], ["Ga", 0.1667, 0.3333, 0.4614], ["Ga", 0.3333, 0.6667, 0.4614], ["Ga", 0.3333, 0.1667, 0.4614], ["Ga", 0.5, 0.5, 0.4614], ["Ga", 0.6667, 0.8333, 0.4614], ["Ga", 0.5, 0.0, 0.4614], ["Ga", 0.6667, 0.3333, 0.4614], ["Ga", 0.8333, 0.6667, 0.4614], ["Ga", 0.8333, 0.1667, 0.4614], ["N", 0.1667, 0.6667, 0.4484], ["N", 0.3333, 1.0, 0.4484], ["N", 0.1667, 0.1667, 0.4484], ["N", 0.3333, 0.5, 0.4484], ["N", 0.5, 0.8333, 0.4484], ["N", 0.5, 0.3333, 0.4484], ["N", 0.6667, 0.6667, 0.4484], ["N", 0.8333, 1.0, 0.4484], ["N", 0.6667, 0.1667, 0.4484], ["N", 0.8333, 0.5, 0.4484], ["N", 0.0, 0.8333, 0.4484], ["N", 1.0, 0.3333, 0.4484], ["Ga", 0.1667, 0.6667, 0.4089], ["Ga", 0.3333, 1.0, 0.4089], ["Ga", 0.1667, 0.1667, 0.4089], ["Ga", 0.3333, 0.5, 0.4089], ["Ga", 0.5, 0.8333, 0.4089], ["Ga", 0.5, 0.3333, 0.4089], ["Ga", 0.6667, 0.6667, 0.4089], ["Ga", 0.8333, 1.0, 0.4089], ["Ga", 0.6667, 0.1667, 0.4089], ["Ga", 0.8333, 0.5, 0.4089], ["Ga", 0.0, 0.8333, 0.4089], ["Ga", 1.0, 0.3333, 0.4089], ["N", 0.0, 0.5, 0.396], ["N", 0.1667, 0.8333, 0.396], ["N", 0.0, 0.0, 0.396], ["N", 0.1667, 0.3333, 0.396], ["N", 0.3333, 0.6667, 0.396], ["N", 0.3333, 0.1667, 0.396], ["N", 0.5, 0.5, 0.396], ["N", 0.6667, 0.8333, 0.396], ["N", 0.5, 0.0, 0.396], ["N", 0.6667, 0.3333, 0.396], ["N", 0.8333, 0.6667, 0.396], ["N", 0.8333, 0.1667, 0.396], ["Ga", 0.0, 0.5, 0.3565], ["Ga", 0.1667, 0.8333, 0.3565], ["Ga", 0.0, 0.0, 0.3565], ["Ga", 0.1667, 0.3333, 0.3565], ["Ga", 0.3333, 0.6667, 0.3565], ["Ga", 0.3333, 0.1667, 0.3565], ["Ga", 0.5, 0.5, 0.3565], ["Ga", 0.6667, 0.8333, 0.3565], ["Ga", 0.5, 0.0, 0.3565], ["Ga", 0.6667, 0.3333, 0.3565], ["Ga", 0.8333, 0.6667, 0.3565], ["Ga", 0.8333, 0.1667, 0.3565], ["N", 0.1667, 0.6667, 0.3436], ["N", 0.3333, 1.0, 0.3436], ["N", 0.1667, 0.1667, 0.3436], ["N", 0.3333, 0.5, 0.3436], ["N", 0.5, 0.8333, 0.3436], ["N", 0.5, 0.3333, 0.3436], ["N", 0.6667, 0.6667, 0.3436], ["N", 0.8333, 1.0, 0.3436], ["N", 0.6667, 0.1667, 0.3436], ["N", 0.8333, 0.5, 0.3436], ["N", 0.0, 0.8333, 0.3436], ["N", 1.0, 0.3333, 0.3436], ["H", 0.3333, 1.0, 0.323], ["H", 0.1667, 0.1667, 0.323], ["H", 0.3333, 0.5, 0.323], ["H", 0.5, 0.8333, 0.323], ["H", 0.6667, 0.6667, 0.323], ["H", 0.6667, 0.1667, 0.323], ["H", 0.8333, 0.5, 0.323], ["H", 0.0, 0.8333, 0.323], ["H", 1.0, 0.3333, 0.323], ["Ga", 0.0037, 0.4943, 0.9946], ["Ga", 0.1786, 0.8344, 0.9973], ["Ga", 0.9865, 0.0071, 0.9976], ["Ga", 0.1729, 0.3334, 0.0006], ["Ga", 0.3548, 0.6723, 0.0005], ["Ga", 0.3277, 0.162, 0.9996], ["Ga", 0.506, 0.499, 0.9977], ["Ga", 0.6393, 0.8134, 0.0015], ["Ga", 0.5173, 0.0098, 0.0009], ["Ga", 0.6632, 0.3359, 0.0078], ["Ga", 0.8392, 0.6801, 0.0005], ["Ga", 0.8074, 0.1491, 0.9973], ["N", 0.1711, 0.6613, 0.0096], ["N", 0.3407, 0.0008, 0.0118], ["N", 0.1615, 0.1619, 0.0129], ["N", 0.3398, 0.4987, 0.0135], ["N", 0.4974, 0.8416, 0.0169], ["N", 0.4931, 0.3292, 0.0141], ["N", 0.6667, 0.6632, 0.0135], ["N", 0.8136, 0.9885, 0.0126], ["N", 0.6711, 0.1764, 0.0166], ["N", 0.8379, 0.5046, 0.0099], ["N", 0.011, 0.8438, 0.0111], ["N", 0.9919, 0.3225, 0.0092], ["Ga", 0.1679, 0.6663, 0.0509], ["Ga", 0.3346, 0.9999, 0.0517], ["Ga", 0.1657, 0.1656, 0.0521], ["Ga", 0.3345, 0.4999, 0.0524], ["Ga", 0.4999, 0.8344, 0.0544], ["Ga", 0.4967, 0.3329, 0.0533], ["Ga", 0.666, 0.666, 0.0526], ["Ga", 0.8309, 0.9987, 0.0519], ["Ga", 0.6673, 0.1657, 0.0547], ["Ga", 0.8367, 0.5026, 0.0523], ["Ga", 0.0033, 0.8368, 0.0513], ["Ga", 0.998, 0.3313, 0.0507], ["N", 0.0, 0.5, 0.0653], ["N", 0.1667, 0.8333, 0.0653], ["N", 0.0, 0.0, 0.0653], ["N", 0.1667, 0.3333, 0.0653], ["N", 0.3333, 0.6667, 0.0653], ["N", 0.3333, 0.1667, 0.0653], ["N", 0.5, 0.5, 0.0653], ["N", 0.6667, 0.8333, 0.0653], ["N", 0.5, 0.0, 0.0653], ["N", 0.6667, 0.3333, 0.0653], ["N", 0.8333, 0.6667, 0.0653], ["N", 0.8333, 0.1667, 0.0653], ["Ga", 0.0, 0.5, 0.1048], ["Ga", 0.1667, 0.8333, 0.1048], ["Ga", 0.0, 0.0, 0.1048], ["Ga", 0.1667, 0.3333, 0.1048], ["Ga", 0.3333, 0.6667, 0.1048], ["Ga", 0.3333, 0.1667, 0.1048], ["Ga", 0.5, 0.5, 0.1048], ["Ga", 0.6667, 0.8333, 0.1048], ["Ga", 0.5, 0.0, 0.1048], ["Ga", 0.6667, 0.3333, 0.1048], ["Ga", 0.8333, 0.6667, 0.1048], ["Ga", 0.8333, 0.1667, 0.1048], ["N", 0.1667, 0.6667, 0.1177], ["N", 0.3333, 1.0, 0.1177], ["N", 0.1667, 0.1667, 0.1177], ["N", 0.3333, 0.5, 0.1177], ["N", 0.5, 0.8333, 0.1177], ["N", 0.5, 0.3333, 0.1177], ["N", 0.6667, 0.6667, 0.1177], ["N", 0.8333, 1.0, 0.1177], ["N", 0.6667, 0.1667, 0.1177], ["N", 0.8333, 0.5, 0.1177], ["N", 0.0, 0.8333, 0.1177], ["N", 1.0, 0.3333, 0.1177], ["Ga", 0.1667, 0.6667, 0.1572], ["Ga", 0.3333, 1.0, 0.1572], ["Ga", 0.1667, 0.1667, 0.1572], ["Ga", 0.3333, 0.5, 0.1572], ["Ga", 0.5, 0.8333, 0.1572], ["Ga", 0.5, 0.3333, 0.1572], ["Ga", 0.6667, 0.6667, 0.1572], ["Ga", 0.8333, 1.0, 0.1572], ["Ga", 0.6667, 0.1667, 0.1572], ["Ga", 0.8333, 0.5, 0.1572], ["Ga", 0.0, 0.8333, 0.1572], ["Ga", 1.0, 0.3333, 0.1572], ["N", 0.0, 0.5, 0.1701], ["N", 0.1667, 0.8333, 0.1701], ["N", 0.0, 0.0, 0.1701], ["N", 0.1667, 0.3333, 0.1701], ["N", 0.3333, 0.6667, 0.1701], ["N", 0.3333, 0.1667, 0.1701], ["N", 0.5, 0.5, 0.1701], ["N", 0.6667, 0.8333, 0.1701], ["N", 0.5, 0.0, 0.1701], ["N", 0.6667, 0.3333, 0.1701], ["N", 0.8333, 0.6667, 0.1701], ["N", 0.8333, 0.1667, 0.1701], ["Ga", 0.0, 0.5, 0.2096], ["Ga", 0.1667, 0.8333, 0.2096], ["Ga", 0.0, 0.0, 0.2096], ["Ga", 0.1667, 0.3333, 0.2096], ["Ga", 0.3333, 0.6667, 0.2096], ["Ga", 0.3333, 0.1667, 0.2096], ["Ga", 0.5, 0.5, 0.2096], ["Ga", 0.6667, 0.8333, 0.2096], ["Ga", 0.5, 0.0, 0.2096], ["Ga", 0.6667, 0.3333, 0.2096], ["Ga", 0.8333, 0.6667, 0.2096], ["Ga", 0.8333, 0.1667, 0.2096], ["N", 0.1667, 0.6667, 0.2225], ["N", 0.3333, 1.0, 0.2225], ["N", 0.1667, 0.1667, 0.2225], ["N", 0.3333, 0.5, 0.2225], ["N", 0.5, 0.8333, 0.2225], ["N", 0.5, 0.3333, 0.2225], ["N", 0.6667, 0.6667, 0.2225], ["N", 0.8333, 1.0, 0.2225], ["N", 0.6667, 0.1667, 0.2225], ["N", 0.8333, 0.5, 0.2225], ["N", 0.0, 0.8333, 0.2225], ["N", 1.0, 0.3333, 0.2225], ["H", 0.3333, 1.0, 0.2431], ["H", 0.1667, 0.1667, 0.2431], ["H", 0.3333, 0.5, 0.2431], ["H", 0.5, 0.8333, 0.2431], ["H", 0.6667, 0.6667, 0.2431], ["H", 0.6667, 0.1667, 0.2431], ["H", 0.8333, 0.5, 0.2431], ["H", 0.0, 0.8333, 0.2431], ["H", 1.0, 0.3333, 0.2431], ["O", 0.8177, 0.0828, 0.8249], ["O", 0.4441, 0.8636, 0.9219], ["La", 0.5948, 0.0667, 0.8126], ["La", 0.7688, 0.334, 0.6311], ["O", 0.0108, 0.5724, 0.8273], ["La", 0.7983, 0.5579, 0.8138], ["O", 0.5619, 0.4628, 0.9643], ["O", 0.5596, 0.8452, 0.7817], ["O", 0.6976, 0.7114, 0.8128], ["O", 0.4326, 0.8556, 0.7005], ["O", 0.434, 0.6478, 0.7386], ["Y", 0.9519, 0.7251, 0.744], ["O", 0.7878, 0.7618, 0.7281], ["O", 0.1964, 0.6153, 0.6753], ["La", 0.9769, 0.3951, 0.6949], ["O", 0.2592, 0.4529, 0.8243], ["O", 0.9674, 0.6204, 0.7079], ["O", 0.7256, 0.5279, 0.6413], ["O", 0.7501, 0.3551, 0.6822], ["O", 0.987, 0.3843, 0.649], ["La", 0.3002, 0.2483, 0.6922], ["La", 0.7742, 0.5154, 0.9411], ["O", 0.9018, 0.7012, 0.9093], ["La", 0.7376, 0.572, 0.6873], ["La", 0.9353, 0.9386, 0.8163], ["O", 0.9221, 0.7989, 0.8517], ["N", 0.6045, 0.105, 0.8597], ["O", 0.1301, 0.8004, 0.6437], ["La", 0.0209, 0.6597, 0.8731], ["O", 0.5549, 0.1017, 0.7408], ["La", 0.0387, 0.2419, 0.9371], ["O", 0.7404, 0.9212, 0.8947], ["O", 0.5755, 0.1229, 0.6421], ["O", 0.7439, 0.5, 0.8585], ["O", 0.3278, 0.8689, 0.5945], ["La", 0.0366, 0.2058, 0.6289], ["La", 0.5114, 0.4792, 0.6242], ["O", 0.4678, 0.4708, 0.672], ["O", 0.419, 0.1622, 0.7938], ["Y", 0.3157, 0.2805, 0.8148], ["La", 0.0383, 0.9056, 0.9402], ["O", 0.383, 0.2683, 0.7367], ["La", 0.7108, 0.6855, 0.8784], ["La", 0.2135, 0.0743, 0.875], ["O", 0.8523, 0.7117, 0.9636], ["N", 0.8303, 0.7951, 0.6684], ["La", 0.1848, 0.7217, 0.7976], ["Y", 0.8037, 0.1075, 0.8681], ["La", 0.9866, 0.3493, 0.8157], ["Y", 0.4551, 0.8715, 0.7453], ["Y", 0.3953, 0.3386, 0.9351], ["Y", 0.4714, 0.662, 0.8187], ["La", 0.2543, 0.4166, 0.7578], ["La", 0.243, 0.4547, 0.8721], ["La", 0.5906, 0.3034, 0.7622], ["O", 0.3332, 0.1531, 0.9624], ["La", 0.8882, 0.7747, 0.6272], ["N", 0.9452, 0.0316, 0.9607], ["La", 0.5977, 0.1076, 0.69], ["O", 0.8459, 0.1942, 0.6051], ["O", 0.1173, 0.5025, 0.7788], ["O", 0.1194, 0.1182, 0.9128], ["O", 0.196, 0.4136, 0.6042], ["O", 0.9908, 0.3184, 0.8649], ["O", 0.2171, 0.3512, 0.9644], ["O", 0.425, 0.1637, 0.9095], ["O", 0.007, 0.4875, 0.9567], ["O", 0.2091, 0.6285, 0.8918], ["O", 0.0189, 0.813, 0.7869], ["La", 0.9087, 0.9742, 0.6986], ["O", 0.4004, 0.2878, 0.856], ["O", 0.6031, 0.4625, 0.9082], ["O", 0.1263, 0.1151, 0.8363], ["O", 0.2468, 0.8295, 0.7542], ["O", 0.28, 0.4375, 0.9163], ["O", 0.3463, 0.0672, 0.6787], ["O", 0.0045, 0.0015, 0.6056], ["O", 0.3876, 0.8106, 0.8253], ["O", 0.8223, 0.1372, 0.6962], ["O", 0.6594, 0.7385, 0.603], ["Y", 0.5762, 0.2975, 0.8761], ["O", 0.4553, 0.4786, 0.7866], ["La", 0.6322, 0.6854, 0.764], ["La", 0.4206, 0.8531, 0.8742], ["N", 0.4851, 0.7163, 0.9691], ["O", 0.2196, 0.8728, 0.8714], ["O", 0.2077, 0.4009, 0.711], ["O", 0.6667, 0.4923, 0.5869], ["La", 0.1887, 0.8223, 0.6903], ["La", 0.6579, 0.8958, 0.9413], ["La", 0.236, 0.0517, 0.7592], ["O", 0.2144, 0.8479, 0.9592], ["O", 0.7589, 0.5495, 0.7644], ["O", 0.749, 0.3118, 0.8004], ["N", 0.63, 0.0705, 0.9662], ["La", 0.348, 0.042, 0.6309], ["O", 0.9674, 0.5381, 0.6013], ["Y", 0.424, 0.0329, 0.9434], ["O", 0.4839, 0.6623, 0.8624], ["La", 0.388, 0.6195, 0.6935], ["La", 0.2661, 0.633, 0.9388], ["La", 0.1549, 0.6061, 0.6288], ["O", 0.0922, 0.1434, 0.6698], ["N", 0.3853, 0.243, 0.6062], ["O", 0.1555, 0.1908, 0.7796], ["O", 0.0909, 0.9394, 0.7217]]}, "structure_after_r2scan": {"lattice_angstrom": [[9.567, 5.524, 0.0], [-9.567, 5.524, 0.0], [0.0, 0.0, 49.557]], "sites_fractional": [["Ga", 0.9962, 0.4989, 0.5665], ["Ga", 0.1872, 0.8374, 0.5659], ["Ga", 0.999, 0.9952, 0.569], ["Ga", 0.1742, 0.3459, 0.5683], ["Ga", 0.3415, 0.6773, 0.5625], ["Ga", 0.3414, 0.1856, 0.5706], ["Ga", 0.5233, 0.5275, 0.5652], ["Ga", 0.6603, 0.8186, 0.5673], ["Ga", 0.4838, 0.9918, 0.5656], ["Ga", 0.6606, 0.3509, 0.5643], ["Ga", 0.8257, 0.6474, 0.563], ["Ga", 0.831, 0.1665, 0.5688], ["N", 0.1677, 0.6634, 0.5529], ["N", 0.3325, 0.0144, 0.5523], ["N", 0.1648, 0.1702, 0.5561], ["N", 0.3414, 0.5089, 0.5536], ["N", 0.508, 0.8404, 0.5523], ["N", 0.4947, 0.3448, 0.5516], ["N", 0.6837, 0.6791, 0.549], ["N", 0.8286, 0.9953, 0.5558], ["N", 0.6587, 0.1698, 0.557], ["N", 0.8376, 0.493, 0.5497], ["N", 0.0047, 0.8255, 0.5566], ["N", 0.0012, 0.334, 0.5544], ["Ga", 0.1655, 0.6655, 0.5133], ["Ga", 0.3333, 0.0033, 0.5136], ["Ga", 0.1674, 0.1676, 0.5158], ["Ga", 0.334, 0.4994, 0.5138], ["Ga", 0.5024, 0.8349, 0.513], ["Ga", 0.4979, 0.3334, 0.5135], ["Ga", 0.6677, 0.6677, 0.5116], ["Ga", 0.8325, 0.9988, 0.5155], ["Ga", 0.6661, 0.1675, 0.5152], ["Ga", 0.8341, 0.4991, 0.5119], ["Ga", 0.0006, 0.8328, 0.515], ["Ga", 0.0004, 0.3334, 0.5149], ["N", 0.0, 0.5, 0.5008], ["N", 0.1667, 0.8333, 0.5008], ["N", 0.0, 0.0, 0.5008], ["N", 0.1667, 0.3333, 0.5008], ["N", 0.3333, 0.6667, 0.5008], ["N", 0.3333, 0.1667, 0.5008], ["N", 0.5, 0.5, 0.5008], ["N", 0.6667, 0.8333, 0.5008], ["N", 0.5, 0.0, 0.5008], ["N", 0.6667, 0.3333, 0.5008], ["N", 0.8333, 0.6667, 0.5008], ["N", 0.8333, 0.1667, 0.5008], ["Ga", 0.0, 0.5, 0.4614], ["Ga", 0.1667, 0.8333, 0.4614], ["Ga", 0.0, 0.0, 0.4614], ["Ga", 0.1667, 0.3333, 0.4614], ["Ga", 0.3333, 0.6667, 0.4614], ["Ga", 0.3333, 0.1667, 0.4614], ["Ga", 0.5, 0.5, 0.4614], ["Ga", 0.6667, 0.8333, 0.4614], ["Ga", 0.5, 0.0, 0.4614], ["Ga", 0.6667, 0.3333, 0.4614], ["Ga", 0.8333, 0.6667, 0.4614], ["Ga", 0.8333, 0.1667, 0.4614], ["N", 0.1667, 0.6667, 0.4484], ["N", 0.3333, 1.0, 0.4484], ["N", 0.1667, 0.1667, 0.4484], ["N", 0.3333, 0.5, 0.4484], ["N", 0.5, 0.8333, 0.4484], ["N", 0.5, 0.3333, 0.4484], ["N", 0.6667, 0.6667, 0.4484], ["N", 0.8333, 1.0, 0.4484], ["N", 0.6667, 0.1667, 0.4484], ["N", 0.8333, 0.5, 0.4484], ["N", 0.0, 0.8333, 0.4484], ["N", 1.0, 0.3333, 0.4484], ["Ga", 0.1667, 0.6667, 0.4089], ["Ga", 0.3333, 1.0, 0.4089], ["Ga", 0.1667, 0.1667, 0.4089], ["Ga", 0.3333, 0.5, 0.4089], ["Ga", 0.5, 0.8333, 0.4089], ["Ga", 0.5, 0.3333, 0.4089], ["Ga", 0.6667, 0.6667, 0.4089], ["Ga", 0.8333, 1.0, 0.4089], ["Ga", 0.6667, 0.1667, 0.4089], ["Ga", 0.8333, 0.5, 0.4089], ["Ga", 0.0, 0.8333, 0.4089], ["Ga", 1.0, 0.3333, 0.4089], ["N", 0.0, 0.5, 0.396], ["N", 0.1667, 0.8333, 0.396], ["N", 0.0, 0.0, 0.396], ["N", 0.1667, 0.3333, 0.396], ["N", 0.3333, 0.6667, 0.396], ["N", 0.3333, 0.1667, 0.396], ["N", 0.5, 0.5, 0.396], ["N", 0.6667, 0.8333, 0.396], ["N", 0.5, 0.0, 0.396], ["N", 0.6667, 0.3333, 0.396], ["N", 0.8333, 0.6667, 0.396], ["N", 0.8333, 0.1667, 0.396], ["Ga", 0.0, 0.5, 0.3565], ["Ga", 0.1667, 0.8333, 0.3565], ["Ga", 0.0, 0.0, 0.3565], ["Ga", 0.1667, 0.3333, 0.3565], ["Ga", 0.3333, 0.6667, 0.3565], ["Ga", 0.3333, 0.1667, 0.3565], ["Ga", 0.5, 0.5, 0.3565], ["Ga", 0.6667, 0.8333, 0.3565], ["Ga", 0.5, 0.0, 0.3565], ["Ga", 0.6667, 0.3333, 0.3565], ["Ga", 0.8333, 0.6667, 0.3565], ["Ga", 0.8333, 0.1667, 0.3565], ["N", 0.1667, 0.6667, 0.3436], ["N", 0.3333, 1.0, 0.3436], ["N", 0.1667, 0.1667, 0.3436], ["N", 0.3333, 0.5, 0.3436], ["N", 0.5, 0.8333, 0.3436], ["N", 0.5, 0.3333, 0.3436], ["N", 0.6667, 0.6667, 0.3436], ["N", 0.8333, 1.0, 0.3436], ["N", 0.6667, 0.1667, 0.3436], ["N", 0.8333, 0.5, 0.3436], ["N", 0.0, 0.8333, 0.3436], ["N", 1.0, 0.3333, 0.3436], ["H", 0.3333, 1.0, 0.323], ["H", 0.1667, 0.1667, 0.323], ["H", 0.3333, 0.5, 0.323], ["H", 0.5, 0.8333, 0.323], ["H", 0.6667, 0.6667, 0.323], ["H", 0.6667, 0.1667, 0.323], ["H", 0.8333, 0.5, 0.323], ["H", 0.0, 0.8333, 0.323], ["H", 1.0, 0.3333, 0.323], ["Ga", 0.0029, 0.4958, 0.9953], ["Ga", 0.1749, 0.8346, 0.9977], ["Ga", 0.988, 0.0067, 0.9983], ["Ga", 0.1748, 0.3365, 0.0005], ["Ga", 0.3571, 0.6741, 0.0002], ["Ga", 0.328, 0.1625, 0.9995], ["Ga", 0.5074, 0.5002, 0.9976], ["Ga", 0.6407, 0.8131, 0.0012], ["Ga", 0.5144, 0.0104, 0.9995], ["Ga", 0.6618, 0.335, 0.0061], ["Ga", 0.8376, 0.6782, 0.0009], ["Ga", 0.8254, 0.1564, 0.0014], ["N", 0.1721, 0.6626, 0.0097], ["N", 0.3388, 0.0007, 0.012], ["N", 0.1624, 0.1643, 0.0129], ["N", 0.3417, 0.5003, 0.0135], ["N", 0.4993, 0.8445, 0.0165], ["N", 0.493, 0.3283, 0.0142], ["N", 0.6668, 0.6631, 0.0139], ["N", 0.8156, 0.9873, 0.0136], ["N", 0.6739, 0.1761, 0.0153], ["N", 0.8371, 0.5037, 0.0106], ["N", 0.009, 0.8432, 0.0116], ["N", 0.9978, 0.3283, 0.011], ["Ga", 0.1684, 0.6665, 0.0507], ["Ga", 0.3344, 0.9999, 0.0515], ["Ga", 0.1662, 0.1661, 0.052], ["Ga", 0.335, 0.5001, 0.0523], ["Ga", 0.4998, 0.8348, 0.054], ["Ga", 0.4969, 0.3327, 0.0531], ["Ga", 0.6659, 0.6658, 0.0527], ["Ga", 0.8308, 0.9975, 0.0526], ["Ga", 0.6668, 0.166, 0.0539], ["Ga", 0.8358, 0.5019, 0.052], ["Ga", 0.0029, 0.8365, 0.0514], ["Ga", 0.9999, 0.333, 0.0515], ["N", 0.0, 0.5, 0.0653], ["N", 0.1667, 0.8333, 0.0653], ["N", 0.0, 0.0, 0.0653], ["N", 0.1667, 0.3333, 0.0653], ["N", 0.3333, 0.6667, 0.0653], ["N", 0.3333, 0.1667, 0.0653], ["N", 0.5, 0.5, 0.0653], ["N", 0.6667, 0.8333, 0.0653], ["N", 0.5, 0.0, 0.0653], ["N", 0.6667, 0.3333, 0.0653], ["N", 0.8333, 0.6667, 0.0653], ["N", 0.8333, 0.1667, 0.0653], ["Ga", 0.0, 0.5, 0.1048], ["Ga", 0.1667, 0.8333, 0.1048], ["Ga", 0.0, 0.0, 0.1048], ["Ga", 0.1667, 0.3333, 0.1048], ["Ga", 0.3333, 0.6667, 0.1048], ["Ga", 0.3333, 0.1667, 0.1048], ["Ga", 0.5, 0.5, 0.1048], ["Ga", 0.6667, 0.8333, 0.1048], ["Ga", 0.5, 0.0, 0.1048], ["Ga", 0.6667, 0.3333, 0.1048], ["Ga", 0.8333, 0.6667, 0.1048], ["Ga", 0.8333, 0.1667, 0.1048], ["N", 0.1667, 0.6667, 0.1177], ["N", 0.3333, 1.0, 0.1177], ["N", 0.1667, 0.1667, 0.1177], ["N", 0.3333, 0.5, 0.1177], ["N", 0.5, 0.8333, 0.1177], ["N", 0.5, 0.3333, 0.1177], ["N", 0.6667, 0.6667, 0.1177], ["N", 0.8333, 1.0, 0.1177], ["N", 0.6667, 0.1667, 0.1177], ["N", 0.8333, 0.5, 0.1177], ["N", 0.0, 0.8333, 0.1177], ["N", 1.0, 0.3333, 0.1177], ["Ga", 0.1667, 0.6667, 0.1572], ["Ga", 0.3333, 1.0, 0.1572], ["Ga", 0.1667, 0.1667, 0.1572], ["Ga", 0.3333, 0.5, 0.1572], ["Ga", 0.5, 0.8333, 0.1572], ["Ga", 0.5, 0.3333, 0.1572], ["Ga", 0.6667, 0.6667, 0.1572], ["Ga", 0.8333, 1.0, 0.1572], ["Ga", 0.6667, 0.1667, 0.1572], ["Ga", 0.8333, 0.5, 0.1572], ["Ga", 0.0, 0.8333, 0.1572], ["Ga", 1.0, 0.3333, 0.1572], ["N", 0.0, 0.5, 0.1701], ["N", 0.1667, 0.8333, 0.1701], ["N", 0.0, 0.0, 0.1701], ["N", 0.1667, 0.3333, 0.1701], ["N", 0.3333, 0.6667, 0.1701], ["N", 0.3333, 0.1667, 0.1701], ["N", 0.5, 0.5, 0.1701], ["N", 0.6667, 0.8333, 0.1701], ["N", 0.5, 0.0, 0.1701], ["N", 0.6667, 0.3333, 0.1701], ["N", 0.8333, 0.6667, 0.1701], ["N", 0.8333, 0.1667, 0.1701], ["Ga", 0.0, 0.5, 0.2096], ["Ga", 0.1667, 0.8333, 0.2096], ["Ga", 0.0, 0.0, 0.2096], ["Ga", 0.1667, 0.3333, 0.2096], ["Ga", 0.3333, 0.6667, 0.2096], ["Ga", 0.3333, 0.1667, 0.2096], ["Ga", 0.5, 0.5, 0.2096], ["Ga", 0.6667, 0.8333, 0.2096], ["Ga", 0.5, 0.0, 0.2096], ["Ga", 0.6667, 0.3333, 0.2096], ["Ga", 0.8333, 0.6667, 0.2096], ["Ga", 0.8333, 0.1667, 0.2096], ["N", 0.1667, 0.6667, 0.2225], ["N", 0.3333, 1.0, 0.2225], ["N", 0.1667, 0.1667, 0.2225], ["N", 0.3333, 0.5, 0.2225], ["N", 0.5, 0.8333, 0.2225], ["N", 0.5, 0.3333, 0.2225], ["N", 0.6667, 0.6667, 0.2225], ["N", 0.8333, 1.0, 0.2225], ["N", 0.6667, 0.1667, 0.2225], ["N", 0.8333, 0.5, 0.2225], ["N", 0.0, 0.8333, 0.2225], ["N", 1.0, 0.3333, 0.2225], ["H", 0.3333, 1.0, 0.2431], ["H", 0.1667, 0.1667, 0.2431], ["H", 0.3333, 0.5, 0.2431], ["H", 0.5, 0.8333, 0.2431], ["H", 0.6667, 0.6667, 0.2431], ["H", 0.6667, 0.1667, 0.2431], ["H", 0.8333, 0.5, 0.2431], ["H", 0.0, 0.8333, 0.2431], ["H", 1.0, 0.3333, 0.2431], ["O", 0.804, 0.0725, 0.8245], ["O", 0.4219, 0.8437, 0.9228], ["La", 0.577, 0.0552, 0.8131], ["La", 0.7707, 0.3208, 0.6325], ["O", 0.0023, 0.562, 0.8278], ["La", 0.7942, 0.558, 0.8137], ["O", 0.5647, 0.4539, 0.9653], ["O", 0.5375, 0.8293, 0.7826], ["O", 0.6909, 0.7099, 0.8135], ["O", 0.4457, 0.8477, 0.7016], ["O", 0.422, 0.6327, 0.7399], ["Y", 0.9459, 0.7137, 0.7452], ["O", 0.7779, 0.7475, 0.7274], ["O", 0.1924, 0.6059, 0.6754], ["La", 0.9809, 0.3786, 0.6954], ["O", 0.2573, 0.4496, 0.8238], ["O", 0.9652, 0.6011, 0.7109], ["O", 0.7264, 0.5146, 0.6426], ["O", 0.7517, 0.3417, 0.6831], ["O", 0.9903, 0.3678, 0.6488], ["La", 0.2983, 0.2363, 0.6923], ["La", 0.7749, 0.512, 0.941], ["O", 0.8949, 0.6941, 0.9096], ["La", 0.7442, 0.5568, 0.6885], ["La", 0.9318, 0.9376, 0.8159], ["O", 0.9211, 0.8003, 0.8523], ["N", 0.5932, 0.0959, 0.8603], ["O", 0.1448, 0.7869, 0.6406], ["La", 0.0144, 0.6518, 0.8732], ["O", 0.534, 0.088, 0.7426], ["La", 0.0323, 0.233, 0.9365], ["O", 0.7193, 0.9104, 0.8944], ["O", 0.583, 0.1082, 0.6442], ["O", 0.7318, 0.4957, 0.8582], ["O", 0.3367, 0.8556, 0.5925], ["La", 0.0316, 0.185, 0.6285], ["La", 0.5103, 0.4613, 0.6253], ["O", 0.4683, 0.4645, 0.6729], ["O", 0.4094, 0.1509, 0.7958], ["Y", 0.306, 0.2717, 0.8152], ["La", 0.0202, 0.8948, 0.9397], ["O", 0.3679, 0.2565, 0.7374], ["La", 0.7036, 0.6817, 0.8778], ["La", 0.2004, 0.0638, 0.875], ["O", 0.846, 0.7065, 0.9643], ["N", 0.8974, 0.7818, 0.6705], ["La", 0.1774, 0.7023, 0.7974], ["Y", 0.7926, 0.0975, 0.8676], ["La", 0.9677, 0.3344, 0.8152], ["Y", 0.4423, 0.8582, 0.7458], ["Y", 0.4006, 0.3378, 0.9345], ["Y", 0.4648, 0.6557, 0.8194], ["La", 0.2461, 0.399, 0.7582], ["La", 0.23, 0.4367, 0.8711], ["La", 0.5798, 0.2978, 0.764], ["O", 0.3254, 0.1541, 0.9625], ["La", 0.921, 0.7467, 0.6274], ["N", 0.9415, 0.0362, 0.9625], ["La", 0.5977, 0.0952, 0.6922], ["O", 0.8419, 0.1802, 0.6052], ["O", 0.1048, 0.4825, 0.7792], ["O", 0.0925, 0.0976, 0.9117], ["O", 0.1963, 0.3946, 0.605], ["O", 0.9768, 0.3073, 0.8651], ["O", 0.2093, 0.3645, 0.9641], ["O", 0.4086, 0.1608, 0.9088], ["O", 0.9975, 0.4829, 0.9577], ["O", 0.1926, 0.6071, 0.8926], ["O", 0.0049, 0.7953, 0.7882], ["La", 0.9078, 0.9584, 0.6986], ["O", 0.3879, 0.2822, 0.8565], ["O", 0.5998, 0.4527, 0.9087], ["O", 0.1122, 0.1186, 0.8379], ["O", 0.2334, 0.8156, 0.7548], ["O", 0.2785, 0.4254, 0.9154], ["O", 0.3374, 0.0518, 0.678], ["O", 0.9877, 0.9732, 0.6058], ["O", 0.3739, 0.7988, 0.827], ["O", 0.8209, 0.1243, 0.6991], ["O", 0.5611, 0.6717, 0.5948], ["Y", 0.5654, 0.2914, 0.8755], ["O", 0.4546, 0.4629, 0.7864], ["La", 0.6232, 0.6754, 0.7641], ["La", 0.4134, 0.8413, 0.875], ["N", 0.4921, 0.7136, 0.9701], ["O", 0.2119, 0.8647, 0.8761], ["O", 0.2021, 0.3904, 0.7117], ["O", 0.6863, 0.5055, 0.5889], ["La", 0.159, 0.8063, 0.6885], ["La", 0.6409, 0.9007, 0.941], ["La", 0.232, 0.0391, 0.7599], ["O", 0.1939, 0.8458, 0.9599], ["O", 0.7508, 0.5417, 0.7645], ["O", 0.7371, 0.303, 0.8008], ["N", 0.5908, 0.0595, 0.9637], ["La", 0.3601, 0.0226, 0.631], ["O", 0.9757, 0.535, 0.6024], ["Y", 0.3962, 0.019, 0.9416], ["O", 0.4755, 0.6524, 0.8628], ["La", 0.3835, 0.6104, 0.6946], ["La", 0.2549, 0.6092, 0.9379], ["La", 0.1633, 0.5821, 0.6291], ["O", 0.0868, 0.1399, 0.6706], ["N", 0.3938, 0.2262, 0.6075], ["O", 0.1446, 0.1717, 0.7812], ["O", 0.0809, 0.9308, 0.7231]]}, "definitions": "The barrier for holes is the channel's valence edge less the insulator's, and that for electrons is the insulator's conduction edge less the channel's. By our own rule, the glass's valence edge passes over one filled level for every 20 anions, which in oxides usually puts it 0.2 to 0.7 eV under the highest, and with nitrogen can put it further. Its conduction edge passes over up to as many empty levels that are spread over fewer than ten atoms.", "run_times": ["r²SCAN and HSE06 on the channel's crystal (4 atoms): 11 s on 16 vCPUs (Intel Xeon).", "melt, quench and vibrations of the glass with PET-MAD, 6 runs (97 atoms): 1,640 to 1,784 s each on 4 vCPUs (AMD EPYC).", "r²SCAN relaxation of the glass in the DFT code, 6 runs (97 atoms): 188 to 955 s each on 16 vCPUs (AMD EPYC, Intel Xeon).", "levels of the glass in the DFT code, once with HSE06 and twice with dielectric-dependent PBE0, 6 runs (97 atoms): 416 to 800 s each on 16 vCPUs (AMD EPYC, Intel Xeon).", "melt and quench of the insulator on the channel with PET-MAD, 10 runs (274 atoms): 851 to 2,939 s each on 16 vCPUs (AMD EPYC, Intel Xeon).", "r²SCAN relaxation of the stack in the DFT code, 10 runs (364 atoms): 649 to 2,013 s each on 16 vCPUs (AMD EPYC, Intel Xeon)."]}